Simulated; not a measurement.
{"formula": "C10H10Cl2N2", "space_group": "P-1", "property": "effective masses", "method": {"name": "r²SCAN+rVV10 without spin–orbit coupling or phonons, as the bare bands' conductivity masses, averaged over each edge's carriers at 300 K", "program": "The DFT code and BoltzTraP2 26.3.1"}, "notes": ["A carrier's mass is the harmonic mean over directions.", "The distance to the next band is the least at one k-point, among the states within 0.1 eV of the edge.", "Values are capped at 50 mₑ. A heavier mass is only rough, and the interpolation's noise can make it far too light.", "Coordinates of k are in the reciprocal axes of the conventional cell.", "The remaining notes are on the crystal's structure and ground state.", "In a crystal of molecules, the gap in r²SCAN+rVV10 was typically 35 to 45% narrower than by G₀W₀ in our tests."], "caution": "Some of these results are doubtful; see the notes after them.", "values": {"electron_mass_mₑ": 5.8, "electron_masses_by_direction_mₑ": {"at 2° from a": 2.2, "at 7° from [01−1]": 26, "at 15° from [011]": "over 50"}, "electron_density_of_states_mass_mₑ": 8.9, "effective_density_of_conduction_states_at_300_K_per_cm3": 6.7e+20, "conduction_bottom_at": "near k = (−0.52, 0.03, 0.29)", "distance_to_the_next_conduction_band_eV": 0.02, "hole_mass_mₑ": 9.0, "hole_masses_by_direction_mₑ": {"at 4° from [110]": 4.7, "at 2° from [101]": 12, "at 12° from [1−1−1]": 24}, "hole_density_of_states_mass_mₑ": 11, "effective_density_of_valence_states_at_300_K_per_cm3": 9.1e+20, "valence_top_at": "Γ", "distance_to_the_next_valence_band_eV": 0.01}, "structure": {"cell": {"a": 6.06, "b": 9.324, "c": 9.714, "alpha": 107.94, "beta": 91.24, "gamma": 102.45}, "sites": [["C", "2i", -0.0036, 0.5005, 0.2084], ["C", "2i", 0.0115, 0.246, 0.7857], ["C", "2i", 0.1156, 0.3799, 0.7565], ["C", "2i", 0.116, 0.287, 0.1691], ["C", "2i", 0.1935, 0.7649, 0.1482], ["C", "2i", 0.2059, 0.5119, 0.1468], ["C", "2i", 0.2513, 0.6814, 0.5654], ["C", "2i", 0.2628, 0.7189, 0.7297], ["C", "2i", 0.3048, 0.645, 0.1136], ["C", "2i", 0.4641, 0.7702, 0.521], ["H", "2i", 0.1124, 0.1695, 0.1659], ["H", "2i", 0.1013, 0.7123, 0.5285], ["H", "2i", 0.2288, 0.5563, 0.5129], ["H", "2i", 0.2765, 0.3885, 0.7097], ["H", "2i", 0.288, 0.8436, 0.7821], ["H", "2i", 0.4052, 0.6841, 0.7709], ["H", "2i", 0.3837, 0.261, 0.446], ["H", "2i", 0.4597, 0.6546, 0.0595], ["H", "2i", 0.454, 0.7468, 0.4037], ["H", "2i", 0.4875, 0.8953, 0.5722], ["N", "2i", 0.0574, 0.6458, 0.7796], ["N", "2i", 0.2774, 0.3763, 0.1244], ["Cl", "2i", 0.1408, 0.0915, 0.7404], ["Cl", "2i", 0.3105, 0.9302, 0.1044]], "relaxed_in": "r²SCAN+rVV10", "starting_structure": "a measured one from the Crystallography Open Database"}, "ground_state": {"method": "r²SCAN+rVV10", "program": "dft", "energy_above_hull_meV_per_atom": 287, "magnetic_order": "none"}, "notes_on_the_results": {"notes": ["Electrons, whose edge lies at a point near k = (−0.52, 0.03, 0.29): 2.16 mₑ at 2° from a, 26.0 at 7° from [01−1] and 53 at 15° from [011], with a harmonic mean of 5.76. Their density-of-states mass, with all bands and valleys, is 8.94 mₑ. At the edge's own wavevector, the next band lies 0.05 eV higher. Among the states within 0.1 eV of the edge, that vertical distance falls to about 0.02 eV.", "HSE06 puts the conduction bottom at zone-boundary point k = (0.5, −0.5, 0.5), so the electrons' masses may differ from these.", "The remaining notes are on the crystal's structure and ground state.", "Its volume ends 7% smaller than in the measured structure from which it began. The calculation leaves out thermal and zero-point expansion.", "Another structure of this formula, a measured one (COD 7114911) in space group C2/c, made of separate Cl and C₁₀H₁₀N₂ groups, lies 65 meV per atom below the crystal."], "on_the_method": {"known_error": "We have no test on crystals of molecules or on bands as narrow as its electrons' and holes', whose masses depend strongly on the functional, and whose real carriers often hop as small polarons."}}, "run_times": {"this_property": ["r²SCAN+rVV10 single point with band energies, 5 runs (48 atoms, 24 k-points): from 7 s (bands at 2 k-points) to 32 s (bands at 320 k-points) on 16 vCPUs (AMD EPYC), summing to 1.9 min.", "BoltzTraP2, band interpolation and Boltzmann transport (48 atoms, 6 bands, 305 irreducible k-points): 2 s on 4 vCPUs (AMD EPYC).", "Together these used 31 vCPU-minutes."]}}